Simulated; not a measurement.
{"formula": "C14H18N4O2S2Si", "space_group": "C2", "property": "orbital make-up of the electronic states", "method": {"name": "r²SCAN+rVV10, with Löwdin's projections of the states", "program": "our DFT code", "known_error": "In our tests on 61 crystals, our DFT code and VASP agreed within 0.05 eV on a centre and 1 point on a share nine times in ten, but another choice of orbitals often changes a share by 10 to 60% of itself, and typically moves a centre by 0.1 eV, or by 0.3 for an early metal's d and 0.7 for a metal's p."}, "notes": ["Our DFT code projects the states on free atoms' orbitals, made orthogonal by Löwdin's method, and our own script averages over energy, so counts and shares are approximate.", "A shell's centre is the mean energy of the middle 80% of its filled states, over all its element's atoms, and its marks are the means around their 10% and 90% points. Its count includes its share of the bonds, so a formally empty shell has one too.", "What a shell has below the lowest energy that is counted, as in the 2s bands of N, O and F, is left out, so its count can be short.", "Energies are from the valence-band top, and states are counted down to −12 eV. A shell may have gaps between its marks, so its centre is a mean and needn't be a level. Weight in a distant band can pull a mark far out, and the centre too.", "The shares of the highest filled and the lowest empty state are means over any states that are degenerate with them. Those within 0.3 eV can differ, since a flatter band nearby can outweigh that state.", "The rest of the states lies in shells that aren't named, such as most elements' outer s, or in no orbital, as between the atoms.", "The remaining notes are on the crystal's structure and ground state.", "In a crystal of molecules, the gap in r²SCAN+rVV10 was typically 35 to 45% narrower than by G₀W₀ in our tests."], "values": {"filled_shells": {"N 2p": {"electrons_per_atom": 3.8, "centre_eV": -4.63, "lower_mark_eV": -9.5, "upper_mark_eV": -0.6}, "H 1s": {"electrons_per_atom": 0.7, "centre_eV": -5.34, "lower_mark_eV": -9.1, "upper_mark_eV": -3.3}, "Si 3p": {"electrons_per_atom": 1.3, "centre_eV": -7.59, "lower_mark_eV": -9.7, "upper_mark_eV": -3.6}, "C 2p": {"electrons_per_atom": 2.7, "centre_eV": -5.12, "lower_mark_eV": -8.3, "upper_mark_eV": -2.2}, "O 2p": {"electrons_per_atom": 4.7, "centre_eV": -4.66, "lower_mark_eV": -9.5, "upper_mark_eV": -1.5}, "S 3p": {"electrons_per_atom": 4.3, "centre_eV": -1.98, "lower_mark_eV": -5.7, "upper_mark_eV": -0.5}}, "shares_within_0.3_eV_of_the_valence_band_top_percent": {"C 2p": 35, "N 2p": 26, "S 3p": 21, "O 2p": 12, "H 1s": 4, "the rest": 2}, "shares_within_0.3_eV_of_the_conduction_band_bottom_percent": {"C 2p": 61, "N 2p": 14, "H 1s": 10, "O 2p": 7, "S 3p": 3, "the rest": 5}, "shares_of_the_highest_filled_state_percent": {"C 2p": 35, "N 2p": 28, "S 3p": 20, "O 2p": 11, "H 1s": 4, "the rest": 1}, "shares_of_the_lowest_empty_state_percent": {"C 2p": 59, "N 2p": 14, "H 1s": 11, "O 2p": 7, "S 3p": 3, "the rest": 5}}, "structure": {"cell": {"a": 13.348, "b": 8.528, "c": 8.763, "beta": 122.83}, "sites": [["N", "4c", 0.0573, 0, 0.9216], ["N", "4c", 0.1398, 0.8386, 0.2256], ["H", "4c", 0.0324, 0.4769, 0.6855], ["H", "4c", 0.0477, 0.2485, 0.905], ["H", "4c", 0.0489, 0.2031, 0.6667], ["H", "4c", 0.1318, 0.8309, 0.654], ["H", "4c", 0.1353, 0.1694, 0.127], ["H", "4c", 0.1526, 0.5582, 0.679], ["H", "4c", 0.155, 0.0884, 0.6531], ["H", "4c", 0.1767, 0.4758, 0.8838], ["H", "4c", 0.1973, 0.1914, 0.8539], ["Si", "2a", 0, 0.8374, 0], ["C", "4c", 0.054, 0.1532, 0.9924], ["C", "4c", 0.0899, 0.697, 0.8149], ["C", "4c", 0.0924, 0.9845, 0.8081], ["C", "4c", 0.103, 0.8356, 0.7478], ["C", "4c", 0.1154, 0.5438, 0.7622], ["C", "4c", 0.1253, 0.1244, 0.7414], ["C", "4c", 0.2135, 0.8535, 0.381], ["O", "4c", 0.0576, 0.6881, 0.9307], ["S", "4c", 0.1843, 0.3763, 0.4093]], "relaxed_in": "r²SCAN+rVV10", "starting_structure": "a measured one from the Crystallography Open Database"}, "ground_state": {"method": "r²SCAN+rVV10", "program": "our DFT code", "energy_above_hull_meV_per_atom": 208, "magnetic_order": "none"}, "run_times": {"this_property": ["Our DFT code, r²SCAN+rVV10 single point with density of states (41 atoms, 4×4×4 k-mesh, 9×9×9 k-mesh for the density of states): 2.1 min on 16 vCPUs (AMD EPYC)."]}}